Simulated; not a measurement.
{"formula": "Fe2ZrGa", "space_group": "Pmma", "property": "magnetic ground state among collinear orders", "method": {"name": "r²SCAN", "program": "dft", "known_error": "On metals of V to Ni other than oxides and halides in our tests, it told rightly whether a magnet has a net moment or is an antiferromagnet in 82 of 96, made strong magnets' net moments 14% too large on average, and gave moments to 13 of 22 that have no magnetic order. Its competing phases and elements may have used any of our builds. Put on one zero, their energies agreed within 0.13 meV per atom in nine of ten, but about one magnetic run in fifty ended in another state."}, "notes": ["The moments are spins alone, and a site's is that within a sphere whose radius is about 0.4 of its atom's shortest bond.", "A label such as Fe1 counts that element's sites, in the structure's order.", "r²SCAN puts the magnetic metals Cr, Fe and Co too low in energy beside many of their compounds, so one that has been made can seem unstable, most of all where that element is among its competing phases.", "Plain r²SCAN's moments in the antiferromagnetic metals that we tested were about right where the measured ones are large, but 1 to 2 μB too high where those are about 2 μB or less. Plain r²SCAN also gives moments, small or large, to many metals that have no magnetic order."], "caution": "Some of these results are doubtful; see the notes after them.", "structure": {"cell": {"a": 4.793, "b": 3.951, "c": 6.434}, "sites": [["Fe", "2a", 0, 0, 0], ["Fe", "2f", 0.25, 0.5, 0.1145], ["Zr", "2f", 0.25, 0.5, 0.689], ["Ga", "2e", 0.25, 0, 0.3554]], "relaxed_in": "r²SCAN", "starting_structure": "a calculated one from the Alexandria database"}, "values": {"magnetic_order": "antiferromagnetic", "kind_of_order_is_decided_in_this_method": true, "net_moment_μB_per_formula_unit": 0.0, "site_moments_μB": {"Fe1": [2.51, -2.51], "Fe2": [2.27, -2.27], "Zr": [0.32, -0.32], "Ga": [0.05, -0.05]}, "list_of_orders": [{"order": "the ground state's order (spins opposed in none of the Fe1–Fe1 pairs at 2.40 Å, none of the Fe1–Fe2 pairs at 2.42 Å, none of the Fe2–Fe2 pairs at 2.83 Å and all at 5.51 Å)", "energy_meV_per_magnetic_atom": -2.6}, {"order": "parallel spins", "energy_meV_per_magnetic_atom": 0}, {"order": "spins opposed in half of the Fe1–Fe1 pairs at 2.40 Å, 1/4 of the Fe1–Fe2 pairs at 2.42 Å, half of the Fe2–Fe2 pairs at 2.83 Å and half at 5.51 Å", "energy_meV_per_magnetic_atom": 142}, {"order": "spins opposed in all of the Fe1–Fe1 pairs at 2.40 Å, half of the Fe1–Fe2 pairs at 2.42 Å, none of the Fe2–Fe2 pairs at 2.83 Å and none at 5.51 Å", "energy_meV_per_magnetic_atom": 232}]}, "ground_state": {"method": "r²SCAN", "program": "dft", "energy_above_hull_meV_per_atom": 107}, "notes_on_the_results": {"notes": ["By their coarse meshes of k-points, the list's energies can be several meV off.", "Spins are parallel out to 4.85 Å, and opposed in all of the Fe2–Fe2 pairs at 5.51 Å and in none of the Fe1–Fe2 pairs at 6.09 Å.", "This is the lowest state found from 26 collinear starts. The list's distances and energies, per Fe, are from rougher runs with fewer k-points, on the structure relaxed from parallel spins. With the two compared states relaxed and with the full k-points, this state lies 4.6 meV per Fe below parallel spins. The list leaves out further states, from +145 up."]}}